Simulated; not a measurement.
{"formula": "Ba(OH)Br", "space_group": "P6_3mc", "property": "orbital make-up of the electronic states", "method": {"name": "r²SCAN, with Löwdin's projections of the states", "program": "our DFT code", "known_error": "In our tests on 61 crystals, our DFT code and VASP agreed within 0.05 eV on a centre and 1 point on a share nine times in ten, but another choice of orbitals often changes a share by 10 to 60% of itself, and typically moves a centre by 0.1 eV, or by 0.3 for an early metal's d and 0.7 for a metal's p."}, "notes": ["Our DFT code projects the states on free atoms' orbitals, made orthogonal by Löwdin's method, and our own script averages over energy, so counts and shares are approximate.", "A shell's centre is the mean energy of the middle 80% of its filled states, over all its element's atoms, and its marks are the means around their 10% and 90% points. Its count includes its share of the bonds, so a formally empty shell has one too.", "What a shell has below the lowest energy that is counted, as in the 2s bands of N, O and F, is left out, so its count can be short.", "Energies are from the valence-band top, and states are counted down to −12 eV, or −17 for Ba 5p. A shell may have gaps between its marks, so its centre is a mean and needn't be a level. Weight in a distant band can pull a mark far out, and the centre too.", "The shares of the highest filled and the lowest empty state are means over any states that are degenerate with them. Those within 0.3 eV can differ, since a flatter band nearby can outweigh that state.", "The empty d shell of Ba is projected on for the shares, and not for the counts.", "The d shell of Ba is wide enough to take in part of the neighbours' states, so its weight in the filled states can be too high.", "These states are calculated without spin–orbit coupling, which would split Ba 5p and Br 4p.", "The remaining notes are on the crystal's structure and ground state.", "The gap in r²SCAN is typically 20 to 30% too narrow, by our tests."], "caution": "Some of these results are doubtful; see the notes after them.", "structure": {"cell": {"a": 4.477, "c": 10.965}, "sites": [["Ba", "2b", "1/3", "2/3", 0], ["O", "2a", 0, 0, 0.0598], ["H", "2a", 0, 0, 0.148], ["Br", "2b", "1/3", "2/3", 0.3047]], "relaxed_in": "r²SCAN", "starting_structure": "a calculated one from the Open Quantum Materials Database"}, "values": {"filled_shells": {"Ba 5p": {"electrons_per_atom": 5.9, "centre_eV": -10.12, "lower_mark_eV": -10.3, "upper_mark_eV": -9.8}, "O 2p": {"electrons_per_atom": 5.3, "centre_eV": -1.37, "lower_mark_eV": -4.0, "upper_mark_eV": -0.1}, "H 1s": {"electrons_per_atom": 0.3, "centre_eV": -4.0, "lower_mark_eV": -4.1, "upper_mark_eV": -3.9}, "Br 4p": {"electrons_per_atom": 5.8, "centre_eV": -0.71, "lower_mark_eV": -1.2, "upper_mark_eV": -0.2}}, "shares_within_0.3_eV_of_the_valence_band_top_percent": {"O 2p": 49, "Br 4p": 44, "Ba 5d": 3, "the rest": 3}, "shares_within_0.3_eV_of_the_conduction_band_bottom_percent": {"H 1s": 5, "O 2p": 2, "Br 4p": 1, "Ba 5d": 1, "the rest": 92}, "shares_of_the_highest_filled_state_percent": {"Br 4p": 72, "O 2p": 25, "Ba 5d": 2, "the rest": 2}, "shares_of_the_lowest_empty_state_percent": {"H 1s": 4, "O 2p": 1, "the rest": 95}}, "ground_state": {"method": "r²SCAN", "program": "our DFT code", "energy_above_hull_meV_per_atom": 18, "magnetic_order": "none"}, "notes_on_the_results": {"notes": ["The highest energy at which Ba 5p holds most of the states is −9.90 eV, and the next band begins 5.70 eV above that.", "The rest of the states lies in shells that aren't named, such as most elements' outer s, or in no orbital, as between the atoms. At the conduction-band bottom it is so large that the named shells are a poor description. Most metals' empty p shells aren't projected on, so their neighbours' counts and shares take in part of that weight.", "The remaining notes are on the crystal's structure and ground state.", "The crystal lies 18 meV per atom above another structure of this formula, one from the Materials Project in space group Pnma."]}, "run_times": {"this_property": ["Our DFT code, r²SCAN single point with density of states, 2 runs (8 atoms, 147 k-points, 980-point k-mesh for the density of states): 9 to 14 s each on 16 vCPUs (Intel Xeon).", "Of these, the runs added for the analysis of the shells (methods run: r²SCAN) used 2.4 vCPU-minutes.", "Of these, the runs added for the analysis of the band edges (methods run: r²SCAN) used 3.7 vCPU-minutes.", "A calculation may also rest on runs that weren't added for it."]}}